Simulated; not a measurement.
{"reaction": "Cr(CO)5(NH3) → Cr(CO)4(NH3) + CO", "what": "Loss of CO from amminepentacarbonylchromium as a neutral molecule, in the gas", "ligands": {"CO": "carbonyl", "NH3": "ammine"}, "about": "Each species is calculated as one uncharged molecule in vacuum, in its lowest form found, whatever its form in a real solid, liquid or vapour. Molecules are chosen to fill series, and some have never been made.", "series": ["Loss of CO from M(CO)5(NH3) as a neutral molecule, in the gas", "Loss of CO from Cr(CO)5Z (Z neutral) as a neutral molecule, in the gas"], "method": {"program": "The DFT code, in Gaussian basis sets, with all electrons and scalar relativity (X2C).", "structures": "Shapes, conformers and spins were searched with the learned potential OrbMol-v2. The lowest few of each spin were then relaxed in PBE0-D3(BJ), which also gave the harmonic vibrations. That used x2c-TZVPPall on C and H, and the energies' basis on other atoms.", "energies": "Single points on those structures, each with a search for lower electronic states, in x2c-TZVPPall (quadruple zeta from K on) with added diffuse functions, and with no counterpoise correction. Open shells are unrestricted, and so is a singlet where that lowers it. Each species has the spin that is lowest in ωB97M-V, which is the main method. ωB97M(2) is a double hybrid. Its second-order term can fail badly for a partly filled d shell, above all in the first row.", "CCSD(T)": "On restricted Hartree–Fock orbitals, in x2c-TZVPPall, plus MP2's change on going to x2c-QZVPPall with added diffuse functions. Hf to Hg instead have cc-pwCVTZ-PP and cc-pwCVQZ-PP, with core potentials. The valence is correlated, with any shells just under it, and the rest is frozen. It isn't extrapolated to a complete basis.", "thermal_terms": "An ideal gas at 1 bar, of rigid rotors with PBE0-D3(BJ)'s unscaled harmonic vibrations. The entropy of modes under about 100 cm⁻¹ is damped by Grimme's formula. Only one conformer counts, so entropies and free energies of floppy molecules are rough. All the methods share these terms, and the spin–orbit shift.", "charges_and_bond_orders": "Intrinsic charges and spin populations come from the DFT code's own form of intrinsic atomic orbitals, and bond orders are Wiberg–Mayer indices in similar orbitals.", "spin_orbit_coupling": "Only degenerate radicals' first-order lowering is counted, from their PBE0 orbitals, or for a free atom from the DFT code's built-in PBE atom."}, "check_against_measurements": "On 25 measured binding enthalpies of neutral ligands (mostly CO on transition metals, and amines and ethers on group 13), ωB97M-V is off by a mean of 13 kJ/mol (12%), and misses the marks that were set beforehand. Its changes between like molecules are 52% off, and 23 of the 27 clear ones have the right sign. The other methods' mean errors are PBE0-D3(BJ) 14% (a miss), r²SCAN-D4 17% (a miss), ωB97M(2) 27% (a miss), CCSD(T) 9.9% on 18. CCSD(T)'s leaves out 2 cases with a free Cu atom or opposed spins, withheld by a rule made after this check showed that such values can be far off.", "check_of_the_search": "Of 139 random reactions that were searched again, with 2.5 times the effort and other random starts, 0 of 263 species and 2 of 32 saddles came out over 4 kJ/mol lower. The largest fall in a barrier was 41 kJ/mol (13%). The reaction enthalpies moved by a mean of 0.1 kJ/mol (0.04%). That leaves out 1 whose repeat hadn't ended.", "doubts": ["Some of these results are doubtful; see the notes after them."], "products_less_reactants": {"enthalpy_at_298_K_kJ_per_mol": {"ωB97M-V": 138.8, "PBE0-D3(BJ)": 161.3, "r²SCAN-D4": 168.0, "ωB97M(2)": 157.1, "CCSD(T)": 147.1}, "agreement": "The 5 values agree on its sign. They span 29 kJ/mol, or 21% of ωB97M-V's.", "its_parts_kJ_per_mol": {"ωB97M-V electronic energy": 146.6, "spin–orbit shift": 0.0, "PBE0-D3(BJ) zero-point energy": -10.8, "heating to 298 K": 3.0}, "PBE0-D3(BJ)_entropy_at_298_K_J_per_mol_K": 165, "ωB97M-V_Gibbs_energy_at_1_bar_kJ_per_mol": {"298 K": 89, "500 K": 55, "700 K": 21}, "D3(BJ)_dispersion's_part_of_PBE0's_value_kJ_per_mol": 11.4}, "the_broken_bond_in_PBE0-D3(BJ)": {"ligand": "CO", "distances_Å": {"Cr–C": 1.885}, "bond_order": 0.81, "relaxed_force_constant_N_per_m": 235, "ligand's_intrinsic_charge_e": -0.11, "ligand's_Bader_charge_e": -0.25, "electronic_energy_to_part_the_unrelaxed_fragments_kJ_per_mol": 191, "their_relaxation_afterwards_kJ_per_mol": {"the rest": -20, "the ligand": -2}}, "ceilings_on_the_rate": {"method": "A rough ceiling, as no path was searched: the equilibrium constant, times the rate at which the two products would rejoin if every collision of hard spheres 5 Å across did so, and at most kT/h. A barrier to rejoining, a change of spin or the need to line up makes the real rate lower, perhaps by powers of ten. It's the forward rate alone, in the high-pressure limit, so a small molecule at a reactor's pressure can be far slower, and a surface far faster. The rates aren't checked against measurements, and an error of 10 kJ/mol changes one 8-fold at 300 °C. The methods share their entropies, whose error can be tenfold too, and isn't in the spread.", "200 °C": {"log10_of_the_rate_per_s": {"ωB97M-V": 3.3, "PBE0-D3(BJ)": 0.8, "r²SCAN-D4": 0.1, "ωB97M(2)": 1.3, "CCSD(T)": 2.4}, "spread_across_methods_in_powers_of_ten": 3.2, "in_ωB97M-V": {"set_by": "the products' parting", "ΔH_kJ_per_mol": 138, "log10_of_the_prefactor_of_exp(−ΔH/RT)_per_s": 18.5}}, "300 °C": {"log10_of_the_rate_per_s": {"ωB97M-V": 6.0, "PBE0-D3(BJ)": 3.9, "r²SCAN-D4": 3.3, "ωB97M(2)": 4.3, "CCSD(T)": 5.2}, "spread_across_methods_in_powers_of_ten": 2.7, "in_ωB97M-V": {"set_by": "the products' parting", "ΔH_kJ_per_mol": 137, "log10_of_the_prefactor_of_exp(−ΔH/RT)_per_s": 18.5}}, "400 °C": {"log10_of_the_rate_per_s": {"ωB97M-V": 7.8, "PBE0-D3(BJ)": 6.1, "r²SCAN-D4": 5.6, "ωB97M(2)": 6.4, "CCSD(T)": 7.2}, "spread_across_methods_in_powers_of_ten": 2.3, "in_ωB97M-V": {"set_by": "the products' parting", "ΔH_kJ_per_mol": 136, "log10_of_the_prefactor_of_exp(−ΔH/RT)_per_s": 18.4}}}, "species": [{"species": "Cr(CO)5(NH3)", "name": "amminepentacarbonylchromium", "formula": "C5H3CrNO5", "spin": "singlet", "spins_tried": ["singlet", "triplet", "quintet"], "starts_relaxed": {"by the learned potential": 26, "by DFT, until clearly higher": 3}, "in_PBE0-D3(BJ)": {"bonds_to_the_centre": [{"ligand": "CO", "count": 4, "distances_Å": {"Cr–C": 1.884}, "bond_order": 0.81, "relaxed_force_constant_N_per_m": 235, "ligand's_intrinsic_charge_e": -0.11}, {"ligand": "CO", "count": 1, "distances_Å": {"Cr–C": 1.833}, "bond_order": 0.97, "relaxed_force_constant_N_per_m": 305, "ligand's_intrinsic_charge_e": -0.12}, {"ligand": "NH3", "count": 1, "distances_Å": {"Cr–N": 2.197}, "bond_order": 0.29, "relaxed_force_constant_N_per_m": 106, "ligand's_intrinsic_charge_e": 0.2}], "angles_degrees": {"C–Cr–C": [89, 90, 177, 178], "C–Cr–N": [91, 92, 179]}, "centre's_charge_e": {"intrinsic": 0.35, "Bader": 1.18}, "dipole_moment_D": 5.87, "highest_filled_level_eV": -6.4, "orbital_gap_eV": 4.56, "zero_point_energy_kJ_per_mol": 216.2, "entropy_at_298_K_J_per_mol_K": 486, "strongest_harmonic_infrared_bands_[cm⁻¹,km/mol]": [[478, 92], [710, 284], [1230, 122], [2046, 880], [2055, 4335]], "atoms_Å": "Cr 0.000 0.000 0.000; C -1.670 -0.501 0.714; O -2.707 -0.786 1.100; C -0.873 0.666 -1.467; O -1.420 1.085 -2.384; C 0.115 -1.664 -0.874; O 0.160 -2.652 -1.446; C 1.632 0.517 -0.789; O 2.591 0.848 -1.312; C -0.154 1.696 0.810; O -0.275 2.741 1.252; N 1.045 -0.777 1.770; H 1.293 -1.753 1.674; H 1.902 -0.270 1.951; H 0.476 -0.698 2.604"}}, {"species": "Cr(CO)4(NH3)", "name": "amminetetracarbonylchromium", "formula": "C4H3CrNO4", "spin": "singlet", "spins_tried": ["singlet", "triplet", "quintet"], "starts_relaxed": {"by the learned potential": 40, "by DFT, until clearly higher": 5}, "in_PBE0-D3(BJ)": {"bonds_to_the_centre": [{"ligand": "CO", "count": 2, "distances_Å": {"Cr–C": 1.878}, "bond_order": 0.86, "relaxed_force_constant_N_per_m": 233, "ligand's_intrinsic_charge_e": -0.15}, {"ligand": "CO", "count": 1, "distances_Å": {"Cr–C": 1.804}, "bond_order": 1.13, "relaxed_force_constant_N_per_m": 323, "ligand's_intrinsic_charge_e": -0.15}, {"ligand": "CO", "count": 1, "distances_Å": {"Cr–C": 1.823}, "bond_order": 1.04, "relaxed_force_constant_N_per_m": 306, "ligand's_intrinsic_charge_e": -0.14}, {"ligand": "NH3", "count": 1, "distances_Å": {"Cr–N": 2.155}, "bond_order": 0.3, "relaxed_force_constant_N_per_m": 113, "ligand's_intrinsic_charge_e": 0.18}], "angles_degrees": {"C–Cr–C": [87, 90, 170], "C–Cr–N": [94, 111, 159]}, "centre's_charge_e": {"intrinsic": 0.42, "Bader": 1.16}, "dipole_moment_D": 7.45, "highest_filled_level_eV": -6.1, "orbital_gap_eV": 3.82, "zero_point_energy_kJ_per_mol": 191.9, "entropy_at_298_K_J_per_mol_K": 454, "strongest_harmonic_infrared_bands_[cm⁻¹,km/mol]": [[488, 126], [1217, 161], [2008, 1234], [2031, 2888], [2136, 136]], "atoms_Å": "Cr 0.000 0.000 0.000; C -0.754 1.679 -0.374; O -1.328 2.632 -0.644; C 0.493 -1.795 0.249; O 0.665 -2.922 0.352; C -1.614 -0.461 0.661; O -2.639 -0.751 1.098; C -0.541 -0.493 -1.670; O -0.871 -0.802 -2.727; N 1.290 0.742 1.559; H 1.571 1.711 1.469; H 0.713 0.680 2.391; H 2.121 0.192 1.738"}}, {"species": "CO", "name": "carbon monoxide", "formula": "CO", "smiles": "[C-]#[O+]", "spin": "singlet"}], "notes_on_the_results": {"doubts": ["The DFT code warned of Cr(CO)5(NH3) in CCSD(T) (failed full ci check), so that method's value is less sure.", "The DFT code warned of Cr(CO)4(NH3) in CCSD(T) (failed full ci check), so that method's value is less sure."]}, "run_times": ["search over shapes, conformers and spins, with the learned potential OrbMol-v2, 3 runs (2 to 15 atoms): 11 to 103 s each on 4 vCPUs (AMD EPYC, Intel Xeon).", "PBE0-D3(BJ) relaxations and vibrations, in the DFT code, 2 runs (13 to 15 atoms): 905 to 1,098 s each on 8 vCPUs (AMD EPYC).", "single points in four functionals, with PBE0's charges and bond orders, in the DFT code, 2 runs (13 to 15 atoms): 226 to 570 s each on 8 vCPUs (AMD EPYC).", "PBE0-D3(BJ) relaxations and vibrations, in the DFT code (2 atoms): 6 s on 4 vCPUs (AMD EPYC).", "single points in four functionals, with PBE0's charges and bond orders, in the DFT code (2 atoms): 9 s on 4 vCPUs (AMD EPYC).", "CCSD(T) in a triple-zeta basis, and MP2 in a quadruple-zeta one, in the DFT code, 2 runs (13 to 15 atoms): 659 to 1,308 s each on 16 vCPUs (AMD EPYC).", "CCSD(T) in a triple-zeta basis, and MP2 in a quadruple-zeta one, in the DFT code (2 atoms): 3 s on 4 vCPUs (AMD EPYC).", "PBE0-D3(BJ) single points of the two unrelaxed fragments, in the DFT code (13 atoms): 55 s on 4 vCPUs (AMD EPYC)."]}